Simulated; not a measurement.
{"formula": "SrAgBi2", "space_group": "P4/nmm", "property": "optical response and colour of a metal", "method": {"name": "r²SCAN+rVV10", "program": "dft", "known_error": "In our tests on 21 metals, its reflectance near 633 nm missed the measured one by 4 percentage points in the median, but by 19 to 28 in copper, TiN and AuAl₂, and in an earlier test by 38 in VN."}, "notes": ["The spectrum is that of independent particles, without local fields or spin–orbit coupling. The free electrons' damping isn't calculated, but taken as 0.1 eV. The transitions between bands are smeared by 0.1 eV, and their lifetimes, which would smooth peaks and dips, are left out.", "A reflectance is a flat surface's at normal incidence, and the colour is that of its mirror reflection in daylight. They and ε are means over polarisations. The film is free-standing and has that mean ε, and the sunlight is AM1.5G. The sphere is far smaller than the wavelength, and a value for a range is a mean over photon energy. The dip is the lowest clear local minimum from 390 to 750 nm, and its place is only rough.", "r²SCAN+rVV10 puts the filled d bands of Ag too high, so any transitions from them begin too low, in a true metal by some tenths of an eV.", "The lowest plasmon is taken as the first energy at which ε₁ rises through zero with an ε₂ under 2, or under 5 if that zero is sharp. The strongest peak of energy loss can lie far higher."], "structure": {"origin_choice": 2, "cell": {"a": 4.68, "c": 10.6}, "sites": [["Sr", "2c", 0.25, 0.25, 0.2437], ["Ag", "2a", 0.75, 0.25, 0], ["Bi", "2b", 0.75, 0.25, 0.5], ["Bi", "2c", 0.25, 0.25, 0.8355]], "relaxed_in": "r²SCAN+rVV10", "starting_structure": "a calculated one from the Alexandria database"}, "values": {"unscreened_plasma_energy_of_free_electrons_eV": 4.4, "least_unscreened_plasma_energy_over_polarisations_eV": 2.95, "polarisation_of_plasmon_and_onset": "across c", "lowest_plasmon_eV": 2.3, "interband_onset_eV": null, "width_of_clear_window_above_plasmon_eV": 0.0, "reflectance_percent": {"450 nm": 29, "550 nm": 28, "633 nm": 62, "650 nm": 64}, "permittivity_at_633_nm": {"ε1": -3.9, "ε2": 3.1}, "dip_in_reflectance": {"wavelength_nm": 510, "reflectance_percent": 21}, "interband_ε2": {"0.5 eV": 111, "0.75 eV": 51, "1 eV": 19, "1.25 eV": 7.9, "1.5 eV": 4.8, "2 eV": 3.0, "3 eV": 11, "5 eV": 5.9}, "plasmonic_quality_−ε1/ε2_at_633_nm": 1.3, "colour_CIELAB": {"L*": 66, "a*": 29, "b*": 11, "C*": 31}, "sunlight_absorbed_by_an_opaque_piece_percent": 36, "daylight_through_a_10_nm_film_percent": 69, "width_of_hyperbolic_range_eV": 0.0, "absorption_of_a_small_sphere_in_water_um2_per_um3": {"400 to 700 nm": 26, "700 to 1350 nm": 6.3}, "mean_interband_ε2_from_800_to_2500_nm": 31}, "ground_state": {"method": "r²SCAN+rVV10", "program": "dft", "energy_above_hull_meV_per_atom": 52, "magnetic_order": "none"}, "notes_on_the_results": {"notes": ["The free electrons' plasma energy is 4.40 eV (5.0 across c and 2.9 along c). The plasmon is given for light polarised across c, where the crystal conducts best. With the transitions between bands, the lowest plasmon lies at 2.30 eV, where that polarisation's ε₁ rises through zero and ε₂, with the free electrons' part, is 3.0. With such a loss a zero counts only if its width is under a fifth of its energy, and this one's width is 0.42 eV. By axis, the lowest plasmons are: 2.30 eV across c and none under 8 eV (a zero at 1.88 eV is too damped) along c.", "Up to 8 eV, the mean ε₂ of the transitions between bands has a local peak of 16 at 3.2 eV. For light polarised across c, the ε₂ of the transitions between bands is already over 1 at 0.3 eV, the lowest energy that is looked at, so no onset is given. It is over 1 at the plasmon, so no clear window, in which it would stay under 1, opens there.", "At 633 nm, by axis, ε is −6.5 + 2.3i across c and 1.1 + 4.7i along c. Depending on the polarisation, it reflects 79% across c and 26% along c, a contrast of 54 points by the unrounded values.", "Between 0.5 and 5 eV, a small sphere of it in water absorbs with its most prominent peak at 2.10 eV, where its cross-section for each volume is 73 μm² per μm³ and ε is −3.6 + 2.3i for the polarisation that absorbs most. By 5 eV that cross-section has risen further, to 88. The sphere's plasmon needs ε₁ near −3.5 and a small ε₂.", "From 3.26 eV to 3.93 eV, ε₁ is negative for one polarisation and positive for another, and that is the widest of several such stretches. But to count as hyperbolic it has to be larger in size than ε₂ in both, and no such range is 0.05 eV wide. Within that stretch it comes nearest at 3.39 eV, where ε is −5.3 + 13i across c and 4.8 + 12i along c."]}, "run_times": {"this_property": ["r²SCAN+rVV10 single point with independent-particle optics (8 atoms, 256 k-points, 128-point k-mesh for the optics, 136 bands, k·p interpolation between the k-points): 72 s on 4 vCPUs (AMD EPYC)."]}}